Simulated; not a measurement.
{"series": "Ions by the loss of F from TiCpFₙ, in the gas", "what_changes": "the number of F ligands, n", "about": "These values are gathered from the members' own records, and the series may have further members that aren't given here. A pair of members is compared in the methods that have both. The methods disagree on it if two put it in opposite orders, each by more than any stated margin, and it's otherwise too close to tell if one is within that margin. Signs are counted likewise. A percentage is null where the mean size is within the margin. Agreement between methods doesn't show that they're right.", "quantities": [{"quantity": "the threshold at 0 K of dissociative attachment, with the electron on what is lost, in eV", "methods_and_checks": ["A threshold is the least energy that an electron has to bring for the parts at rest, with no barrier or resonance calculated, and a negative one means that the step gives out energy. Single points in PySCF, in a triple-zeta basis with diffuse functions (quadruple zeta for CCSD(T)), on ωB97X-D3(BJ) structures, with a shared spin–orbit shift and, unless the value is vertical, zero-point energy. A member may never have been made. Each ion has the lowest form that any start reached. Other isomers weren't searched for, and may lie lower. Thresholds of attachment aren't checked against measurements."], "members": [{"member": "e⁻ + TiCpF → TiCp + F⁻", "note": "The doublet of TiCp lies too close to its quartet to be sure of its spin.", "ωB97M-V": 3.42, "PBE0-D3(BJ)": 3.38, "r²SCAN-D4": 3.5, "B2GP-PLYP-D3(BJ)": 3.38, "CCSD(T)": 3.45}, {"member": "e⁻ + TiCpF2 → TiCpF + F⁻", "ωB97M-V": 2.77, "PBE0-D3(BJ)": 2.79, "r²SCAN-D4": 2.98, "B2GP-PLYP-D3(BJ)": 2.78, "CCSD(T)": 2.92}, {"member": "e⁻ + TiCpF3 → TiCpF2 + F⁻", "ωB97M-V": 1.83, "PBE0-D3(BJ)": 1.96, "r²SCAN-D4": 2.33, "B2GP-PLYP-D3(BJ)": 2.02}], "agreement": {"margin": 0.05, "all methods": {"on_each_member's_sign": {"agree": 3, "disagree": 0}, "on_each_pair's_order": {"agree": 3, "disagree": 0}}, "PBE0-D3(BJ) against ωB97M-V": {"on_each_member's_sign": {"agree": 3, "disagree": 0}, "on_each_pair's_order": {"agree": 3, "disagree": 0}, "mean_difference": 0.0367, "mean_absolute_difference_as_percent_of_the_mean_size": 2.4, "mean_absolute_difference_in_changes_between_members_as_percent_of_their_mean_size": 10.7}, "r²SCAN-D4 against ωB97M-V": {"on_each_member's_sign": {"agree": 3, "disagree": 0}, "on_each_pair's_order": {"agree": 3, "disagree": 0}, "mean_difference": 0.263, "mean_absolute_difference_as_percent_of_the_mean_size": 9.9, "mean_absolute_difference_in_changes_between_members_as_percent_of_their_mean_size": 26.4}, "B2GP-PLYP-D3(BJ) against ωB97M-V": {"on_each_member's_sign": {"agree": 3, "disagree": 0}, "on_each_pair's_order": {"agree": 3, "disagree": 0}, "mean_difference": 0.0533, "mean_absolute_difference_as_percent_of_the_mean_size": 3.0, "mean_absolute_difference_in_changes_between_members_as_percent_of_their_mean_size": 14.5}, "CCSD(T) against ωB97M-V": {"on_each_member's_sign": {"agree": 2, "disagree": 0}, "on_each_pair's_order": {"agree": 1, "disagree": 0}, "mean_difference": 0.09, "mean_absolute_difference_as_percent_of_the_mean_size": 2.9, "mean_absolute_difference_in_changes_between_members_as_percent_of_their_mean_size": 18.5}}}, {"quantity": "the threshold at 0 K of dissociative ionisation, in eV", "methods_and_checks": ["A threshold is the least energy that an electron has to bring for the parts at rest, with no barrier or resonance calculated, and a negative one means that the step gives out energy. Single points in PySCF, in a triple-zeta basis with diffuse functions (quadruple zeta for CCSD(T)), on ωB97X-D3(BJ) structures, with a shared spin–orbit shift and, unless the value is vertical, zero-point energy. A member may never have been made. Each ion has the lowest form that any start reached. Other isomers weren't searched for, and may lie lower. The check that follows covers only the members that are marked as within it. On 16 measured thresholds of dissociative ionisation (of halomethanes, three hydrides and three carbonyls), ωB97M-V is off by a mean of 0.25 eV (2.1%), which passes the limit of 3% that was set beforehand, as do its trends."], "members": [{"member": "e⁻ + TiCpF → TiCp⁺ + F + 2 e⁻", "ωB97M-V": 12.16, "PBE0-D3(BJ)": 12.1, "r²SCAN-D4": 12.32, "B2GP-PLYP-D3(BJ)": 12.26, "CCSD(T)": 12.38}, {"member": "e⁻ + TiCpF2 → TiCpF⁺ + F + 2 e⁻", "ωB97M-V": 12.53, "PBE0-D3(BJ)": 12.42, "r²SCAN-D4": 12.69, "B2GP-PLYP-D3(BJ)": 12.55, "CCSD(T)": 12.72}, {"member": "e⁻ + TiCpF3 → TiCpF2⁺ + F + 2 e⁻", "ωB97M-V": 13.0, "PBE0-D3(BJ)": 12.9, "r²SCAN-D4": 13.14, "B2GP-PLYP-D3(BJ)": 13.0}], "agreement": {"margin": 0.05, "all methods": {"on_each_member's_sign": {"agree": 3, "disagree": 0}, "on_each_pair's_order": {"agree": 3, "disagree": 0}}, "PBE0-D3(BJ) against ωB97M-V": {"on_each_member's_sign": {"agree": 3, "disagree": 0}, "on_each_pair's_order": {"agree": 3, "disagree": 0}, "mean_difference": -0.09, "mean_absolute_difference_as_percent_of_the_mean_size": 0.7, "mean_absolute_difference_in_changes_between_members_as_percent_of_their_mean_size": 6.0}, "r²SCAN-D4 against ωB97M-V": {"on_each_member's_sign": {"agree": 3, "disagree": 0}, "on_each_pair's_order": {"agree": 3, "disagree": 0}, "mean_difference": 0.153, "mean_absolute_difference_as_percent_of_the_mean_size": 1.2, "mean_absolute_difference_in_changes_between_members_as_percent_of_their_mean_size": 2.4}, "B2GP-PLYP-D3(BJ) against ωB97M-V": {"on_each_member's_sign": {"agree": 3, "disagree": 0}, "on_each_pair's_order": {"agree": 3, "disagree": 0}, "mean_difference": 0.04, "mean_absolute_difference_as_percent_of_the_mean_size": 0.3, "mean_absolute_difference_in_changes_between_members_as_percent_of_their_mean_size": 11.9}, "CCSD(T) against ωB97M-V": {"on_each_member's_sign": {"agree": 2, "disagree": 0}, "on_each_pair's_order": {"agree": 1, "disagree": 0}, "mean_difference": 0.205, "mean_absolute_difference_as_percent_of_the_mean_size": 1.7, "mean_absolute_difference_in_changes_between_members_as_percent_of_their_mean_size": 8.1}}}, {"quantity": "the threshold at 0 K of dissociative attachment, with the electron on what remains, in eV", "methods_and_checks": ["A threshold is the least energy that an electron has to bring for the parts at rest, with no barrier or resonance calculated, and a negative one means that the step gives out energy. Single points in PySCF, in a triple-zeta basis with diffuse functions (quadruple zeta for CCSD(T)), on ωB97X-D3(BJ) structures, with a shared spin–orbit shift and, unless the value is vertical, zero-point energy. A member may never have been made. Each ion has the lowest form that any start reached. Other isomers weren't searched for, and may lie lower. Thresholds of attachment aren't checked against measurements."], "members": [{"member": "e⁻ + TiCpF → TiCp⁻ + F", "note": "The methods disagree on the spin of TiCp⁻: the quintet is lower in PBE0-D3(BJ) and r²SCAN-D4, by up to 0.15 eV. The relaxed TiCp⁻ is taken as the triplet in every method. In r²SCAN-D4, TiCp⁻ slid away from the electronic state that it started in.", "ωB97M-V": 6.21, "PBE0-D3(BJ)": 6.27, "r²SCAN-D4": 6.4, "B2GP-PLYP-D3(BJ)": 6.3, "CCSD(T)": 6.21}, {"member": "e⁻ + TiCpF2 → TiCpF⁻ + F", "note": "The doublet of TiCpF⁻ lies too close to its quartet to be sure of its spin.", "ωB97M-V": 5.82, "PBE0-D3(BJ)": 5.52, "r²SCAN-D4": 5.7, "B2GP-PLYP-D3(BJ)": 5.83, "CCSD(T)": 5.87}, {"member": "e⁻ + TiCpF3 → TiCpF2⁻ + F", "note": "The singlet of TiCpF2⁻ lies too close to its triplet to be sure of its spin.", "ωB97M-V": 4.57, "PBE0-D3(BJ)": 4.61, "r²SCAN-D4": 5.08, "B2GP-PLYP-D3(BJ)": 4.89}], "agreement": {"margin": 0.05, "all methods": {"on_each_member's_sign": {"agree": 3, "disagree": 0}, "on_each_pair's_order": {"agree": 3, "disagree": 0}}, "PBE0-D3(BJ) against ωB97M-V": {"on_each_member's_sign": {"agree": 3, "disagree": 0}, "on_each_pair's_order": {"agree": 3, "disagree": 0}, "mean_difference": -0.0667, "mean_absolute_difference_as_percent_of_the_mean_size": 2.4, "mean_absolute_difference_in_changes_between_members_as_percent_of_their_mean_size": 22.0}, "r²SCAN-D4 against ωB97M-V": {"on_each_member's_sign": {"agree": 3, "disagree": 0}, "on_each_pair's_order": {"agree": 3, "disagree": 0}, "mean_difference": 0.193, "mean_absolute_difference_as_percent_of_the_mean_size": 4.9, "mean_absolute_difference_in_changes_between_members_as_percent_of_their_mean_size": 38.4}, "B2GP-PLYP-D3(BJ) against ωB97M-V": {"on_each_member's_sign": {"agree": 3, "disagree": 0}, "on_each_pair's_order": {"agree": 3, "disagree": 0}, "mean_difference": 0.14, "mean_absolute_difference_as_percent_of_the_mean_size": 2.5, "mean_absolute_difference_in_changes_between_members_as_percent_of_their_mean_size": 18.9}, "CCSD(T) against ωB97M-V": {"on_each_member's_sign": {"agree": 2, "disagree": 0}, "on_each_pair's_order": {"agree": 1, "disagree": 0}, "mean_difference": 0.025, "mean_absolute_difference_as_percent_of_the_mean_size": 0.4, "mean_absolute_difference_in_changes_between_members_as_percent_of_their_mean_size": 12.8}}}]}